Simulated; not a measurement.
{"step": "CH3Cl* → CH3* + Cl*", "face": "NiAl(100)", "about": "Part of a network of reactions for the thermal atomic layer deposition of NiAl on itself. The slab was cut from the crystal at rev-vdW-DF2's lattice (a = 2.881 Å), and is 8.6 Å thick, with its lowest 57% of atoms held and Al outermost. In rev-vdW-DF2 its surface energy is 26% above that of the lowest face that was tried, (110), at chemical potentials midway between those of the film's equilibria with its two neighbouring solids. In rev-vdW-DF2's tests of this slab with Cl, CO and an adatom, a finer k-mesh than the energies' moved an energy of adsorption by up to 0.02 eV (1.4%), a wider cell (where the site was the same) by 0.007 eV (0.4%), and more held layers by 0.03 eV (1.9%), where the percentages are of those energies' mean size.", "method": "Plane-wave PAW DFT in our DFT code. rev-vdW-DF2 made the structures and vibrations, from starts that learned potentials proposed, and r²SCAN+rVV10, optB88-vdW and RPBE are single points on those structures. optB88-vdW is close kin to rev-vdW-DF2, so their agreement shows little, and RPBE has no dispersion, so it binds large fragments too weakly. A star marks what is adsorbed. Each fragment is alone in its cell on a clean face, where a film that grows is crowded and rough. Energies are electronic, with no zero-point energy unless they say so. The slab is Al48Ni36, with its lowest 48 atoms held, in a cell of 1.00 nm² by 25 Å, with a dipole correction. Its k-mesh is 2×2 shifted for structures and 3×3 shifted for energies, which are extrapolated from a Gaussian smearing of 0.2 eV. Each energy had a search for lower electronic states. rev-vdW-DF2's also tested for a magnet, and the other methods have spin only where it found one. Wavenumbers are with the slab held still, so by the reduced mass the stretch of a bond to one of its atoms is too low, by up to about half where that atom is much the lighter. Reactants and products are each at their lowest found, and apart, from runs that aren't among those timed here. Free molecules and solids were relaxed in rev-vdW-DF2 too, in cells and meshes of their own, and each method has one cutoff for them and the slab. Atoms count as bonded within 1.22 times the sum of their covalent radii plus 0.1 Å, and hollows of different stacking aren't told apart.", "search": "The learned potential PET-MAD began 18 scans and 40 guesses with the bonds half made, and refined the lowest, which it also tried at 24 other places. Another learned potential climbed from 32 copies of the lowest tops. DFT tried 4 of the lowest paths, and a lower one may exist. Moves between sites and conformers are taken to be faster than the step. One calculator jumped between all these structures, which is the likely cause of any warning on its trajectory's energy.", "known_errors": ["Against 15 barriers of small molecules on Ru, Rh, Ir and NiAl, derived from measurements (three are those of functionals that match molecular beams, one of them RPBE), the mean absolute error was 0.41 eV (46% of the mean size) in rev-vdW-DF2, 0.50 (55%) in r²SCAN+rVV10, 0.35 (39%) in optB88-vdW and 0.16 (18%) in RPBE. On average rev-vdW-DF2 put the 7 from the gas 0.56 eV (77%) too low, the 5 splittings on the surface 0.29 eV (31%) too low and the 3 recombinations 0.28 eV (22%) too high. In rev-vdW-DF2, 29 differences between them of over 0.2 eV (0.87 on average) were 58% off, and 86% had the right sign. So rev-vdW-DF2 missed our pass mark (0.2 eV and 25%, with differences under 50% off and 85% right in sign). RPBE met it. Trends between faces are barely tested. No measured case had a halogen, a precursor or a large ligand, or was on Mo or a silicide.", "A random 162 steps were searched again on PET-MAD alone, about three times as hard and from another seed. In rev-vdW-DF2 its top was over 0.1 eV lower (about 14% of a typical barrier) in 24, and that much higher in 11. Only 10 of the lower ones were converged saddles that lead to the products, and those were at most 0.5 eV lower.", "As a test of the program alone, VASP made r²SCAN+rVV10 single points on the same structures for 1099 steps of smaller fragments without spin. Its barriers differed from our DFT code's by a mean 0.004 eV (0.6% of their mean size), and by at most 0.03."], "outcome": "The top is a saddle that was converged on DFT's forces, with a negative curvature along its mode. DFT relaxations from its two sides gave the structures before and after it. Those could stop at 0.05 eV/Å, so either may be a shelf and no true minimum.", "top_above_the_reactants_eV": {"rev-vdW-DF2": 0.25, "r²SCAN+rVV10": 0.12, "optB88-vdW": 0.18, "RPBE": 0.23, "range": "0.13 eV, 67% of their mean size (0.13 eV without RPBE)"}, "top_above_the_free_molecule_eV": {"rev-vdW-DF2": -0.24, "r²SCAN+rVV10": -0.42, "optB88-vdW": -0.33, "RPBE": 0.22, "range": "0.64 eV, 212% of their mean size (0.18 eV without RPBE)", "signs": "differ, but only by RPBE's"}, "reaction_energy_eV": {"rev-vdW-DF2": -2.64, "r²SCAN+rVV10": -2.84, "optB88-vdW": -2.73, "RPBE": -2.55, "range": "0.29 eV, 11% of their mean size (0.20 eV without RPBE)", "signs": "agree"}, "rates": {"about": "By transition-state theory, at kT/h over the highest in free energy of the top and the two sides, with no tunnelling, diffusion or count of equivalent paths. Where two fragments meet, a constant is per site, and is to be multiplied by both coverages. The adsorbate's atoms vibrate harmonically on a rigid slab, with imaginary modes and those under 50 cm⁻¹ raised to that, which understates the entropy of what is loosely bound.", "°C": [200, 300, 400], "forward": {"rev-vdW-DF2_zero_point_change_to_the_top_eV": -0.1, "rev-vdW-DF2_prefactor_over_the_top_at_300_°C_per_s": "1.4e+13", "log10_rate_constant_per_s": {"rev-vdW-DF2": [11.5, 11.9, 12.1], "r²SCAN+rVV10": [12.8, 12.9, 13.0], "optB88-vdW": [12.2, 12.4, 12.6], "RPBE": [11.6, 12.0, 12.2], "range": [1.3, 1.0, 0.9], "range_without_RPBE": [1.3, 1.0, 0.9]}}, "backward": {"rev-vdW-DF2_zero_point_change_to_the_top_eV": -0.03, "rev-vdW-DF2_prefactor_over_the_top_at_300_°C_per_s": "2.8e+13", "log10_rate_constant_per_s": {"rev-vdW-DF2": [-17.0, -11.7, -7.9], "r²SCAN+rVV10": [-17.8, -12.3, -8.4], "optB88-vdW": [-17.3, -11.9, -8.1], "RPBE": [-15.9, -10.7, -7.1], "range": [1.9, 1.6, 1.3], "range_without_RPBE": [0.8, 0.6, 0.5]}}, "from_the_gas": {"about": "Of an ideal gas that is trapped at every collision, and then either leaves or takes this step, on 15 sites a nm².", "collisions_per_site_and_s_at_10_Pa": [11000.0, 10000.0, 9500.0], "log10_chance_per_collision": {"rev-vdW-DF2": [0.0, -0.1, -0.1], "r²SCAN+rVV10": [0.0, 0.0, 0.0], "optB88-vdW": [0.0, 0.0, 0.0], "RPBE": [-3.8, -3.3, -2.9], "range": [3.8, 3.3, 2.9], "range_without_RPBE": [0.0, 0.1, 0.1]}}}, "in_rev-vdW-DF2": {"apart": {"CH3Cl*": "Cl to 1 Al", "CH3*": "C to 1 Al", "Cl*": "Cl to 2 Al"}, "along_the_path": {"before": {"eV_against_the_top_on_the_structures_mesh": -0.26, "parting_C1–Cl5_Å": 1.83, "bonded": "Cl to 1 Al"}, "top": {"eV_against_the_top_on_the_structures_mesh": 0.0, "parting_C1–Cl5_Å": 2.32, "bonded": "Cl to 1 Al"}, "after": {"eV_against_the_top_on_the_structures_mesh": -2.74, "parting_C1–Cl5_Å": 3.69, "bonded": "C to 1 Al; Cl to 1 Al"}}, "at_the_top": {"bonds_to_the_slab_Å": {"Cl5–Al(s)": [2.27]}, "own_bonds_Å": {"C1–H2": 1.09, "C1–H3": 1.09, "C1–H4": 1.09}, "bader_charge_e": -0.59, "bader_charges_e": {"C1": -0.05, "H2": 0.05, "H3": 0.04, "H4": 0.04, "Cl5": -0.68}, "work_function_eV": {"clean": 4.22, "with_it": 4.02}, "moment_of_the_cell_μB": 0.6, "largest_move_of_a_slab_atom_Å": 0.09, "wavenumbers_cm-1": "280i 44 54 75 85 97 231 564 588 889 1366 1368 3005 3167 3180", "structure_Å": "C1 0.00 0.00 3.57; H2 0.46 -0.19 4.53; H3 0.08 1.01 3.17; H4 -0.89 -0.58 3.31; Cl5 1.57 -1.08 2.25; Al(s) 1.10 -0.77 0.05"}}, "notes": ["No barrier was sought between the gas and its adsorbed state."], "run_times": ["a search for a fragment's poses with the learned potential PET-MAD (89 atoms): 193 s on 16 vCPUs (Intel Xeon).", "a search for a step's saddles with the learned potential PET-MAD (89 atoms): 717 s on 16 vCPUs (Intel Xeon).", "rev-vdW-DF2 search for a saddle and its ends in our DFT code, with the learned potential PET-MAD choosing the steps, 3 runs (89 atoms): 859 to 4,309 s each on 16 vCPUs (AMD EPYC, Intel Xeon).", "rev-vdW-DF2 relaxation of a slab in our DFT code (84 atoms): 53 s on 16 vCPUs (Intel Xeon).", "rev-vdW-DF2 single point on a slab in our DFT code, with a search for lower electronic states, 4 runs (84 to 89 atoms): 25 to 1,534 s each on 16 vCPUs (AMD EPYC, Intel Xeon).", "r²SCAN+rVV10 single point on a slab in our DFT code, with a search for lower electronic states, 3 runs (84 to 89 atoms): 214 to 2,086 s each on 16 vCPUs (AMD EPYC, Intel Xeon).", "optB88-vdW single point on a slab in our DFT code, with a search for lower electronic states, 3 runs (84 to 89 atoms): 37 to 178 s each on 16 vCPUs (AMD EPYC).", "RPBE single point on a slab in our DFT code, with a search for lower electronic states, 3 runs (84 to 89 atoms): 58 to 285 s each on 16 vCPUs (Intel Xeon).", "searches for saddles and their ends with a learned potential, and not DFT (89 atoms): 39 s on one shared H100.", "rev-vdW-DF2 force constants of an adsorbate by finite differences in our DFT code, 2 runs (89 atoms): 340 to 624 s each on 16 vCPUs (AMD EPYC)."]}